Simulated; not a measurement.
{"formula": "BiGaZrO5", "space_group": "C2/c", "property": "refractive index and optical absorption", "method": {"name": "r²SCAN by independent particles, moved to HSE06's gap, without excitons, local fields, phonons or spin–orbit coupling", "program": "dft", "known_error": "In our tests on 54 crystals with direct gaps over 1.2 eV, it missed the refractive index measured below the gap by 3% on average, while Abbe numbers were about a quarter too high, and absorption near the edge was often only half the measured."}, "notes": ["If p, d or f levels of Bi form a band edge, spin–orbit coupling mixes them, which can brighten a weak or forbidden transition, though not one that parity forbids, and can shrink the spread between polarisations.", "The onsets share the error of HSE06's gap. In our tests on 56 compounds of Tl, Pb or Bi, HSE06 without spin–orbit coupling missed the measured gap by 0.5 eV on average, and was usually too wide.", "Coordinates of k are in the reciprocal axes of the conventional cell.", "The remaining notes are on the crystal's structure and ground state.", "With spin–orbit coupling a gap in r²SCAN is usually too narrow, so it needn't be nearer the real one than the gap without."], "caution": "Some of these results are doubtful; see the notes after them.", "values": {"refractive_index_at_long_wavelengths": 2.19, "electronic_permittivity": 4.78, "refractive_index_at_589_nm": 2.27, "refractive_index_at_589_nm_by_polarisation": {"at 20° from c": 2.21, "along b": 2.28, "at 43° from a": 2.3}, "birefringence_at_long_wavelengths": 0.088, "birefringence_at_589_nm": 0.088, "abbe_number": 20, "onset_of_direct_absorption_at_1_per_μm_eV": 3.73, "onset_above_band_gap_eV": 0.61, "onset_of_direct_absorption_at_10_per_μm_eV": 4.13, "direct_absorption_at_589_nm_per_μm": 0, "efficiency_of_an_ideal_solar_cell_0.5_μm_thick_by_direct_absorption_percent": 0.9}, "structure": {"cell": {"a": 6.82, "b": 9.336, "c": 7.478, "beta": 112.98}, "sites": [["Bi", "4e", 0, 0.3283, 0.25], ["Ga", "4e", 0, 0.6777, 0.25], ["Zr", "4a", 0, 0, 0], ["O", "4e", 0, 0.0904, 0.25], ["O", "8f", 0.1177, 0.2073, 0.6164], ["O", "8f", 0.1832, 0.4445, 0.9289]], "relaxed_in": "r²SCAN", "starting_structure": "a calculated one from the Alexandria database"}, "ground_state": {"method": "r²SCAN", "program": "dft", "energy_above_hull_meV_per_atom": 95, "magnetic_order": "none"}, "notes_on_the_results": {"notes": ["Every transition is moved up by 0.70 eV, which makes the least direct gap 3.19 eV, as in HSE06. The band gap in HSE06 is 3.12 eV, and without phonons nothing is absorbed between the two.", "The transition across r²SCAN's least direct gap, at a point near k = (0.15, 0, −0.2), is weak: its Kane energy 2|p|²/m is 0.03 eV, as a mean over polarisations. The first transition at that point whose mean Kane energy is 1 eV or more lies 1.35 eV higher.", "Direct absorption that is under 1 per μm, but can still matter in a thick piece, begins at the least direct gap of 3.19 eV.", "Some polarisation reaches 1 per μm at 3.63 eV, and at 3.80 eV all of them do, a spread of 0.18 eV. The first polarisation lies at 13° from a and the last along c, 78° apart.", "Up to 10 eV, the mean ε₂, smoothed by 0.1 eV, has a peak of 6.6 at 6.1 eV.", "Sunlight (AM1.5G) offers 1.3 mA/cm² above the band gap of 3.12 eV, of which a film 500 nm thick on a mirror, with no reflection at its front, absorbs 0.4 by direct transitions. With only the radiative loss of a perfect absorber with that gap, a film's efficiency would be 0.9%.", "Spin–orbit coupling, which is left out, narrows the least direct gap by 0.38 eV, and may move the onsets by as much. A solar cell's efficiency could be far from this one.", "The remaining notes are on the crystal's structure and ground state.", "Without spin–orbit coupling, a wide gap in r²SCAN of an oxide of Bi is typically within about 10% of the measured edge of absorption."]}, "run_times": {"this_property": ["HSE06 single point with band energies (16 atoms, 45 k-points, bands at 7 k-points): 21 s on 16 vCPUs (AMD EPYC).", "r²SCAN single point with independent-particle optics (16 atoms, 84 k-points, 128 bands, k·p interpolation between the k-points): 65 s on 4 vCPUs (AMD EPYC).", "r²SCAN single point with independent-particle optics (16 atoms, 84 k-points, 1 k-point for the optics, 34 empty bands): 26 s on 4 vCPUs (AMD EPYC).", "Together these used 12 vCPU-minutes."]}}